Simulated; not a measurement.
{"formula": "Sc2CoNi3Si4", "space_group": "P-4m2", "property": "relaxed structure and formation energy", "method": {"name": "r²SCAN", "program": "dft", "known_error": "On magnetic metals in our tests, it missed measured formation enthalpies by 0.08 eV per atom and volumes by 2% on average. Its competing phases and elements may have used any of our builds. Put on one zero, their energies agreed within 0.13 meV per atom in nine of ten, but about one magnetic run in fifty ended in another state."}, "notes": ["A learned potential took the relaxation's first steps, and DFT finished it. No distortion of lower symmetry was looked for, except any that an order of spins or orbitals brings, so the crystal may be unstable against one.", "The hull is built from a list of measured and predicted phases of these elements, in the same method. Most of those were relaxed by a learned potential and then loosely by DFT, which in a few left the potential's cell as it was.", "In our tests the cohesive energies of 22 transition metals missed by 0.4 eV per atom on average, and a compound carries its elements' errors in proportion.", "The states at the Fermi level are averaged over about 0.1 eV.", "A label such as Ni1 counts that element's sites, in the structure's order.", "Our list of phases has no other structure of this formula, so none was compared.", "r²SCAN puts the magnetic metals Cr, Fe and Co too low in energy beside many of their compounds, so one that has been made can seem unstable, most of all where that element is among its competing phases. In our tests, the formation energies of CoSb, Co₂P, Zr₂Co, HfCo₂, FeGe, FeSi and Cr₃Si lay about 0.1 to 0.2 eV per atom above measured ones, but those of Pt's alloys with Cr or Fe (CrPt₃, FePt, FePt₃ and Fe₃Pt) lay about as far below.", "r²SCAN can give a metal moments that are too large, or that the real one lacks, and can choose the wrong order."], "structure": {"cell": {"a": 3.781, "c": 9.487}, "sites": [["Sc", "2g", 0, 0.5, 0.2493], ["Co", "1a", 0, 0, 0], ["Ni", "1b", 0.5, 0.5, 0], ["Ni", "2g", 0, 0.5, 0.6322], ["Si", "1c", 0.5, 0.5, 0.5], ["Si", "1d", 0, 0, 0.5], ["Si", "2g", 0, 0.5, 0.8674]], "relaxed_in": "r²SCAN", "before_relaxation": {"source": "a calculated one from the Alexandria database", "space_group": "P-4m2", "cell": {"a": 3.762, "c": 9.743}, "sites": [["Sc", "2g", 0, 0.5, 0.2488], ["Co", "1a", 0, 0, 0], ["Ni", "1b", 0.5, 0.5, 0], ["Ni", "2g", 0, 0.5, 0.6357], ["Si", "1c", 0.5, 0.5, 0.5], ["Si", "1d", 0, 0, 0.5], ["Si", "2g", 0, 0.5, 0.8655]]}}, "values": {"formation_energy_eV_per_atom": -0.781, "energy_above_hull_meV_per_atom": 4, "cohesive_energy_eV_per_atom": 5.32, "band_gap_eV": 0.0, "states_at_fermi_level_per_eV_per_atom": 0.43, "unenhanced_sommerfeld_coefficient_mJ_per_K2_per_mol_of_atoms": 1.01, "density_g_per_cm3": 5.35, "volume_Å3_per_atom": 13.56, "magnetic_order": "antiferromagnetic", "kind_of_order_is_decided_in_this_method": true, "net_moment_μB_per_formula_unit": 0.0, "dimensions_of_bonding": 3, "is_polar": false, "nearest_neighbours_Å": {"Ni–Si": 2.23, "Co–Si": 2.27, "Sc–Si": 2.89}, "neighbours": {"Sc": "8 Si (4 at 2.89 and 4 at 3.04 Å), 6 Ni (4 at 2.90 and 2 at 3.03 Å) and 2 Co at 3.03 Å", "Co": "4 Si at 2.27 Å, 4 Ni at 2.67 Å and 4 Sc at 3.03 Å [distorted cuboctahedron]", "Ni1": "4 Si at 2.27 Å, 4 Co at 2.67 Å and 4 Sc at 3.03 Å [distorted cuboctahedron]", "Ni2": "5 Si (1 at 2.23 and 4 at 2.27 Å) and 4 Sc at 2.90 Å", "Si1 and Si2": "4 Ni at 2.27 Å, 4 Si at 2.67 Å and 4 Sc at 3.04 Å [distorted cuboctahedron]", "Si3": "3 Ni (1 at 2.23 and 2 at 2.27 Å), 2 Co at 2.27 Å and 4 Sc at 2.89 Å"}, "shortest_distances_of_other_pairs_Å": {"Ni–Ni": 3.67, "Sc–Sc": 3.78, "Co–Co": 3.78}, "lowest_mixture_of_other_formulas": [{"formula": "ScNi2Si2", "space_group": "I4/mmm", "share_of_atoms": 0.75, "formation_energy_eV_per_atom": -0.806, "structure_is_from": "the Materials Project"}, {"formula": "ScCo2Si2", "space_group": "I4/mmm", "share_of_atoms": 0.25, "formation_energy_eV_per_atom": -0.72, "structure_is_from": "the Materials Project"}], "energy_above_that_mixture_meV_per_atom": 4}, "notes_on_the_results": {"notes": ["The formation energy is relative to hcp Sc (ferromagnetic in r²SCAN, unlike the real metal; the moments lower that metal by about 40 meV per Sc atom), ferromagnetic fcc Co (lower in r²SCAN than its usual form), ferromagnetic fcc Ni and diamond Si."]}, "run_times": {"relaxation_and_ground_state": ["The learned potential PET-OMat, first guess at the structure, which DFT may not use (10 atoms): 8 s on 4 vCPUs (AMD EPYC).", "r²SCAN single point, 6 runs: from 10 s (10 atoms, 256 k-points, light settings) to 45 s (20 atoms, 128 k-points, spin-polarised, light settings) on 4 vCPUs (AMD EPYC), summing to 2.8 min.", "r²SCAN single point, 3 runs (spin-polarised): from 18 s (10 atoms, 726 k-points) to 34 s (20 atoms, 384 k-points) on 16 vCPUs (AMD EPYC), summing to 71 s.", "r²SCAN relaxation, 4 runs (spin-polarised): from 22 s (10 atoms, 294 k-points, 8 steps) to 76 s (20 atoms, 384 k-points, 5 steps) on 16 vCPUs (AMD EPYC), summing to 2.7 min.", "r²SCAN single point, 2 runs (20 atoms, 128 k-points, spin-polarised, light settings): 65 to 77 s each on 16 vCPUs (AMD EPYC).", "r²SCAN single point with band energies (20 atoms, 384 k-points, bands at 97 k-points, spin-polarised): 61 s on 16 vCPUs (AMD EPYC).", "Together these used 2.1 vCPU-hours."]}}